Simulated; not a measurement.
{"formula": "SrNiGe", "space_group": "Pnma", "property": "relaxed structure and formation energy", "method": {"name": "r²SCAN", "program": "dft", "known_error": "On alloys and other crystals with few anions or none in our tests, it missed measured formation enthalpies by 0.05 eV per atom and volumes by 1.5% on average. Its competing phases and elements may have used one too. Put on one zero, their energies agreed within 0.13 meV per atom in nine of ten, but about one magnetic run in fifty ended in another state."}, "notes": ["A learned potential took the relaxation's first steps, and DFT finished it. No distortion of lower symmetry was looked for, except any that an order of spins or orbitals brings, so the crystal may be unstable against one.", "The hull is built from a list of measured and predicted phases of these elements, in the same method. Most of those were relaxed by a learned potential and then loosely by DFT, which in a few left the potential's cell as it was.", "In our tests the cohesive energies of 22 transition metals missed by 0.4 eV per atom on average, and a compound carries its elements' errors in proportion.", "The states at the Fermi level are averaged over about 0.1 eV."], "structure": {"cell": {"a": 5.72, "b": 4.142, "c": 11.416}, "sites": [["Sr", "4c", 0.1199, 0.25, 0.1443], ["Ni", "4c", 0.0992, 0.25, 0.4563], ["Ge", "4c", 0.3656, 0.25, 0.8733]], "relaxed_in": "r²SCAN", "before_relaxation": {"source": "a measured one from the Crystallography Open Database", "space_group": "Pnma", "cell": {"a": 5.727, "b": 4.174, "c": 11.4}, "sites": [["Sr", "4c", 0.1194, 0.25, 0.1437], ["Ni", "4c", 0.1006, 0.25, 0.4558], ["Ge", "4c", 0.3646, 0.25, 0.8712]]}}, "values": {"formation_energy_eV_per_atom": -0.551, "energy_above_hull_meV_per_atom": 0, "cohesive_energy_eV_per_atom": 3.99, "band_gap_eV": 0.0, "states_at_fermi_level_per_eV_per_atom": 0.54, "unenhanced_sommerfeld_coefficient_mJ_per_K2_per_mol_of_atoms": 1.26, "density_g_per_cm3": 5.38, "volume_Å3_per_atom": 22.54, "magnetic_order": "none", "dimensions_of_bonding": 3, "is_polar": false, "nearest_neighbours_Å": {"Ni–Ge": 2.29, "Sr–Ni": 2.97}, "neighbours": {"Sr": "5 Ni at 2.97 to 3.56 Å, 7 Ge at 3.34 to 3.60 Å and 2 Sr at 3.74 Å", "Ni": "3 Ge (2 at 2.29 and 1 at 2.36 Å), 2 Ni at 2.56 Å and 5 Sr at 2.97 to 3.56 Å", "Ge": "3 Ni (2 at 2.29 and 1 at 2.36 Å) and 7 Sr at 3.34 to 3.60 Å"}, "shortest_distances_of_other_pairs_Å": {"Ge–Ge": 3.88}, "lowest_mixture_of_other_formulas": [{"formula": "SrNi3Ge2", "space_group": "P6_3/mmc", "share_of_atoms": 0.667, "formation_energy_eV_per_atom": -0.455, "structure_is_from": "the Materials Project"}, {"formula": "Sr2Ge", "space_group": "Pnma", "share_of_atoms": 0.333, "formation_energy_eV_per_atom": -0.649, "structure_is_from": "the Materials Project"}], "energy_above_that_mixture_meV_per_atom": -32}, "measured": ["Measured at an unlisted temperature: a = 5.727 Å, b = 4.174 Å and c = 11.400 Å (Hlukhyy et al., Inorganic Chemistry, 2013; COD 4335169). The relaxed volume is 0.8% smaller. In the measured cell, the relaxed fractional coordinates put every atom within 0.03 Å of its measured place.", "Measured: volume 22.71 Å³/atom (293 K, diffraction)."], "notes_on_the_results": {"notes": ["The formation energy is relative to fcc Sr (ferromagnetic in r²SCAN, unlike the real metal; the moments lower it by about 8 meV per atom), ferromagnetic fcc Ni and diamond Ge.", "Another structure of this formula, one built by analogy with a form of SrPtGe, in space group P2_13, lies 3 meV per atom below the crystal, which counts as a tie, and its volume is about 3% smaller.", "The relaxed crystal is itself among the listed phases, one from the Materials Project, and the Materials Project or the COD lists a sample in its space group.", "No lower state came from starting with parallel or opposed spins."]}, "run_times": {"relaxation_and_ground_state": ["r²SCAN single point, 10 runs (12 atoms): from 12 s (32 k-points, spin-polarised) to 62 s (150 k-points, spin-polarised, light settings) on 4 vCPUs, summing to 5.5 min.", "r²SCAN single point (24 atoms, 81 k-points, spin-polarised, light settings): 14 s on 16 vCPUs (AMD EPYC).", "r²SCAN single point (24 atoms, 81 k-points, spin-polarised, light settings): 3 s on one H100 GPU.", "r²SCAN relaxation (12 atoms, 140 k-points, 5 steps): 20 s on 4 vCPUs (AMD EPYC 9R45).", "r²SCAN single point with band energies (12 atoms, 180 k-points, bands at 156 k-points): 26 s on 4 vCPUs (AMD EPYC 9R45).", "Together these used 29 vCPU-minutes and 3 s of an H100."]}}